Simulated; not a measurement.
{"formula": "BeSe", "space_group": "F-43m", "property": "relaxed structure and ground state", "method": {"name": "PBEsol", "program": "VASP 6.6.1", "in_general": "The crystal is relaxed with density functional theory in VASP, a plane-wave PAW code, using PBEsol, a GGA functional, with spin. DFT starts from a learned potential's guess (PET-MAD or PET-OMat) where that lies near the starting structure, and from the starting structure too where the guess goes far. A few collinear magnetic orders are tried wherever a moment survives, and the relaxation keeps the starting symmetry unless such an order lowers it. All this is at 0 K, for perfectly ordered crystals, without zero-point energy, spin–orbit coupling, a Hubbard U or long-range dispersion forces. VASP gives the energies, forces and stresses, and our own optimiser moves the atoms and the cell, with the stress corrected for the finite cutoff."}, "structure": {"cell": {"a": 5.138}, "sites": [["Be", "4a", 0, 0, 0], ["Se", "4c", 0.25, 0.25, 0.25]], "relaxed_in": "PBEsol", "starting_structure": "a calculated one from the Materials Project", "before_relaxation": {"space_group": "F-43m", "cell": {"a": 5.168}, "sites": [["Be", "4a", 0, 0, 0], ["Se", "4c", 0.25, 0.25, 0.25]]}}, "values": {"volume_Å3_per_atom": 16.95, "density_g_per_cm3": 4.31, "formation_energy_eV_per_atom": -0.8, "band_gap_eV": 2.46, "least_direct_gap_eV": 4.23, "magnetic_order": "none"}, "notes_on_the_results": {"notes": ["Relaxed BeSe: space group F-43m, 2 atoms in the primitive cell, 16.95 Å³ per atom, 4.31 g/cm³", "Neighbours: Be has 4 Se at 2.22 Å [BeSe₄ tetrahedron]. Se has 4 Be at 2.22 Å. The shortest Be–Be distance is 3.63 Å.", "Formation energy: −0.800 eV per atom, from hcp Be (space group P6_3/mmc) and trigonal Se (space group P3_121).", "Magnetism: no moments survive from a start with parallel spins.", "Band gap (PBEsol): 2.46 eV, indirect, from Γ to X. The least direct gap is 4.23 eV, at Γ."]}, "run_times": {"this_calculation": ["VASP, PBEsol single point, 2 runs (2 atoms): 4 s (8×8×8 k-mesh) and 5 s (5×5×5 k-mesh, spin-polarised, light settings) on 16 vCPUs (AMD EPYC).", "The learned potential PET-OMat, finite-difference Hessian to precondition DFT's relaxation (2 atoms): 9 s on 4 vCPUs (AMD EPYC).", "VASP, PBEsol relaxation (2 atoms, 5×5×5 k-mesh, 3 steps): 9 s on 16 vCPUs (AMD EPYC).", "VASP, PBEsol single point with band energies (2 atoms, 7×7×7 k-mesh, bands at 95 k-points): 15 s on 16 vCPUs (AMD EPYC).", "Together these used 9.4 vCPU-minutes."]}}